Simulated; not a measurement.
{"formula": "BiSiTe3", "space_group": "P-31m", "property": "point defect", "of": {"defect": "As on Te's site"}, "method": {"name": "HSE06 supercell at one k-point, with the atoms held where r²SCAN+rVV10 left them after a search in PBEsol, and corrected for its size", "program": "VASP 6.6.1, with our DFT code for the band gap and the permittivities, and pydefect 0.10.1 for the correction", "known_error": "Only two deep acceptors' levels were checked, which were 0.06 and 0.13 eV deeper than measured."}, "notes": ["Charges from +1 to −1 were calculated, in a supercell of 50 atoms whose images lie 10.3 Å apart. There, at one mean-value k-point, away from Γ, VASP relaxed ten defect structures with PBEsol, and then, with r²SCAN+rVV10, the best at each charge that the defect held. A relaxation stops, often at its first step in the second functional, once it is predicted to gain under 4 meV more in the first or 8 meV in the second, and that gain is counted. One that runs out of steps may have up to 50 meV left. The size correction (after Kumagai and Oba) uses a static permittivity of 10 to 34 by axis.", "Only the nearest neighbours are listed, so longer bonds may be left out.", "A shallow level's depth isn't the hybrid's own, since the model takes its mass and permittivity from the study in r²SCAN.", "The remaining notes are on the crystal's structure and ground state.", "The ground state's two gaps alone don't show whether spin–orbit coupling has inverted the bands.", "Without spin–orbit coupling, the gap in r²SCAN+rVV10 of a compound of Pb, Bi or Po can be far wider than the real one, as it is in PbTe and Bi₂Te₃.", "With spin–orbit coupling a gap in r²SCAN+rVV10 is usually too narrow, unless the bands are inverted, so it needn't be nearer the real one than the gap without."], "caution": "Some of these results are doubtful; see the notes after them.", "values": {"host_band_gap_eV": 1.18, "stable_charges": [0, -1], "transition_levels": [{"charges": "0/-1", "above_valence_band_eV": 0.02, "below_conduction_band_eV": 1.16, "kind": "shallow acceptor"}]}, "structure": {"cell": {"a": 7.294, "c": 7.306}, "sites": [["Bi", "2c", "1/3", "2/3", 0], ["Si", "2e", 0, 0, 0.1584], ["Te", "6k", 0.3265, 0, 0.2725]], "relaxed_in": "r²SCAN+rVV10", "starting_structure": "a calculated one, made by putting other elements into a structure from the Materials Project or the Crystallography Open Database and relaxing it with the learned potential PET-OMat"}, "ground_state": {"method": "r²SCAN+rVV10", "program": "our DFT code", "energy_above_hull_meV_per_atom": 0, "magnetic_order": "none"}, "notes_on_the_results": {"notes": ["VASP then ran HSE06 on two of the defect's structures and on the perfect cell, with the atoms held. Those are the states that were stable in r²SCAN or might become so, and the hybrid hasn't tested any other charge. The valence-band top is the perfect cell's highest level, moved by r²SCAN's step from its k-point to the true top, and the gap of 1.2 eV is HSE06's by our DFT code. These values leave out spin–orbit coupling, which narrows the ground state's gap by 0.71 eV.", "As the Fermi level rises through the gap, the defect's charge goes from 0 to −1. (0/−1) is shallow: no deeper state of its hole was found, and a hydrogen-like model with a calculated band mass of 0.69 free-electron masses binds it by roughly 0.018 eV. No positive state was found to be stable in the gap.", "Counting from the valence-band top, the study from r²SCAN+rVV10's energies, in the same gap, has (0/−1) shallow, about 0.018 eV from the valence-band top by a hydrogen-like model.", "At a charge of −1, it has 1 Si at 2.34 Å and 1 Bi at 2.85 Å, where Te had 1 Si at 2.52 Å.", "In HSE06 some of the charge is in a band at a charge of 0, so that state is left out.", "These further numbers aren't settled. A state at a charge of 0 isn't counted, since some of the charge is in a band. If it is counted, then by HSE06's own states, at 0 and −1, (0/−1) lies 0.10 eV inside the valence band. The energy of so spread a hole depends on the cell. At its one k-point, the perfect crystal's highest filled level lies 0.29 eV below the valence-band top, and the hole gains up to 0.08 eV by exchange with itself."]}, "run_times": {"this_property": ["Our DFT code, r²SCAN single point, 2 runs (10 atoms): 8 s (4×4×4 k-mesh) and 16 s (5×5×5 k-mesh) on 4 vCPUs (Intel Xeon).", "Our DFT code, r²SCAN single point with band energies, 3 runs (10 atoms, 4×4×4 k-mesh): from 8 s (bands at 10 k-points) to 12 s (bands at 34 k-points) on 4 vCPUs, summing to 29 s.", "Our DFT code, HSE06 single point with band energies (10 atoms, 4×4×4 k-mesh, bands at 2 k-points): 2.0 min on 16 vCPUs (Intel Xeon).", "Our DFT code, r²SCAN DFPT Γ-point phonons, permittivity and Born charges with their ground state (10 atoms, 81 k-points, 375-point k-mesh for the density and further k-points of its own for the field's response): 5.4 min on 4 vCPUs (AMD EPYC).", "pydefect, finite-size charge corrections, 10 runs: 2 to 4 s each on 4 vCPUs, summing to 27 s.", "Its runs, timed or not, include those on the perfect crystal, and the semilocal search for the defect's structures."]}}